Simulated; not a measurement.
{"formula": "AgIrS2", "space_group": "P2_1/m", "property": "lattice thermal conductivity", "of": {"temperature_K": 600}, "method": {"name": "the phonons' Boltzmann equation with three-phonon, four-phonon and isotope scattering, and wave-like tunnelling between branches, on forces from r²SCAN", "program": "The DFT code, phono3py 4.13 and FourPhonon 1.3, with our own scripts for the force constants", "known_error": "In our tests near 300 K, some in PBEsol, crystals that were too anharmonic for this method or had imaginary modes came out at 0.3 to 4 times the measured value."}, "notes": ["The crystal is taken as perfectly ordered, and any mixing of its elements on one kind of site, as in a solid solution, would usually lower the conductivity, and greatly if their masses differ widely.", "Wavevectors q are in the reciprocal axes of the conventional cell.", "The values leave out spin–orbit coupling.", "The remaining notes are on the crystal's structure and ground state.", "r²SCAN puts Cu's and Ag's filled d levels too high, so such a compound's gap is typically 0.6 to 1.1 eV too narrow, and can close."], "caution": "Some of these results are doubtful; see the notes after them.", "structure": {"cell": {"a": 6.188, "b": 3.571, "c": 7.393, "beta": 106.18}, "sites": [["Ag", "2e", 0.2234, 0.25, 0.0012], ["Ir", "2e", 0.7499, 0.25, 0.4969], ["S", "2e", 0.1352, 0.25, 0.6661], ["S", "2e", 0.3588, 0.25, 0.3362]], "relaxed_in": "r²SCAN", "starting_structure": "a calculated one from the Alexandria database"}, "values": {"conductivity_W_per_m_K": null}, "ground_state": {"method": "r²SCAN", "program": "dft", "energy_above_hull_meV_per_atom": 0, "magnetic_order": "none"}, "notes_on_the_results": {"notes": ["The conductivity isn't settled, since at 600 K the calculated widths of its phonons are on average 12.8% of their frequencies, and we trust this perturbation theory only up to 8%. Without four-phonon scattering, whose calculated rates are unsure once they are so high, the mean width would be 2.5%. The fitted force constants give no imaginary phonon.", "The solution itself came to 4.46 W/(m K), as a mean over directions. That and the figures below may be far off, and count as no values. In our tests, crystals that were too anharmonic mostly came out at 0.4 to 0.9 times their measured conductivities, but CuI at 4 times. The force constants were fitted to the forces in 178 randomly displaced supercells, with Born charges found by perturbation theory with r²SCAN.", "By direction, the solution came to 4.99 W/(m K) along a, 5.50 along b and 3.01 along c, and its principal values are 2.89, 4.99 and 5.50. The lowest lies 2° from the normal to a and b.", "The heat capacity is 2.04 MJ/(m³ K). In displacements as large as classical thermal motion's, the cubic forces are 20% of the harmonic ones. The strongest bonds set that figure, which says little of a loosely held atom. Over all the modes, most of which carry little heat, the phonons' widths are on average 12.8% of their frequencies, and would be 2.5% without four-phonon scattering. Four-phonon collisions make 33% of the scattering of those that carry the heat.", "Half of the heat is carried by phonons below 115 cm⁻¹, and nine tenths below 171, in a spectrum that reaches 427 and whose widest gap runs from 203 to 287. Half is carried by free paths of over 13 nm, in modes that hold 5.4% of the heat capacity. Half is carried by phonons that are faster than 2.7 km/s, and half by those that live longer than 4.7 ps. These medians follow whichever modes still carry the heat, so more scattering can raise them.", "By frequency, in steps of 20 cm⁻¹ from zero, the shares of the heat are 3, 1, 1, 8, 20, 23, 20, 10, 6 and 3%, with 5% above 200. By branch, counted from the lowest at each wavevector, the first 6 carry 4, 0, 0, 1, 16 and 18%, and the other 18 together 60%.", "These are the 8 modes with the largest shares of the heat on this mesh of 1,377 wavevectors, each with its number of equivalent wavevectors, its frequency, speed and lifetime, and their joint share: branch 1 at q = (1/9, 0, 0), ×2, 12 cm⁻¹, 3.8 km/s, 90 ps, 2.4%; branch 7 at q = (1/9, 4/17, −1/9), ×4, 123 cm⁻¹, 4.4 km/s, 8.4 ps, 0.3%; branch 7 at q = (0, 4/17, 1/9), ×4, 118 cm⁻¹, 4.3 km/s, 8.2 ps, 0.3%; branch 7 at q = (2/9, 3/17, −1/9), ×4, 113 cm⁻¹, 4.5 km/s, 7.2 ps, 0.3%; branch 7 at q = (1/9, 4/17, 0), ×4, 123 cm⁻¹, 4.3 km/s, 7.7 ps, 0.3%; branch 6 at q = (1/9, 3/17, 4/9), ×4, 89 cm⁻¹, 4.3 km/s, 7.7 ps, 0.3%; branch 7 at q = (1/9, 4/17, −2/9), ×4, 121 cm⁻¹, 4.3 km/s, 7.3 ps, 0.3%; branch 8 at q = (1/3, 2/17, 1/9), ×4, 113 cm⁻¹, 4.2 km/s, 7.3 ps, 0.3%. The modes nearest Γ also stand for the longer waves that the mesh misses, so their shares, and those of the lowest frequencies, depend on the mesh. The four-phonon rates are sampled at random, so the lifetime and share of a mode that is scattered mostly that way can be far off.", "It would be 131% higher without four-phonon scattering, 1% higher with one isotope of each element, and the same by relaxation times, which treat every collision as resisting the flow. The rise without four-phonon scattering is more than those collisions' share suggests, partly since it rests on modes with little other scattering, which are sampled coarsely. Tunnelling between modes gives 4% of it, or 0.17 W/(m K), which is left out of the shares of the heat above. In grains of 100 nm, whose walls scatter every phonon, it is 3.90 W/(m K), or 87% as much. That includes 0.17 W/(m K) of tunnelling, which was calculated again with the walls' scattering added to the modes' widths. Of the heat in those grains, tunnelling aside, half is carried below 116 cm⁻¹ and nine tenths below 176, and the lowest three branches carry 2%. With tunnelling, the conductivity within such a grain is 4.44 W/(m K) along a, 4.86 along b and 2.55 along c. Tunnelling isn't calculated again for the mean values without four-phonon scattering and with one isotope of each element, but is held at 0.17 W/(m K).", "By the fitted force constants, the lowest optical mode at Γ is 27 cm⁻¹, moving the atoms mostly along a, with 96% of its kinetic energy on Ag; and the lowest mode of the waves that double the cell, at q = (1/2, 1/2, 1/2), is 14 cm⁻¹, moving the atoms mostly along b, with 96% of its kinetic energy on Ag. Under 40 cm⁻¹ the fit can be off by tens of cm⁻¹, and can hide a weak instability. A mode can be low because its atoms are heavy, so these shares needn't show which atom is held most loosely.", "At 600 K its phonons are strongly damped. Heat then also shifts their frequencies, which is left out, and can change the value by a third or more.", "A separate calculation of its harmonic spectrum, by frozen waves, found no imaginary mode at its own wavevectors."]}, "run_times": {"this_property": ["Drawing of randomly displaced supercells: 2 s on 4 vCPUs (AMD EPYC).", "r²SCAN single point, 70 runs: from 6 s (40 atoms, 9 k-points) to 20 s (40 atoms, 32 k-points) on 16 vCPUs (AMD EPYC), summing to 12 min.", "r²SCAN single point, 112 runs: from 10 s (24 atoms, 10 k-points) to 30 s (32 atoms, 12 k-points) on 4 vCPUs (AMD EPYC), summing to 40 min.", "r²SCAN DFPT permittivity and Born charges with their ground state (8 atoms, 144 k-points, further k-points of its own for the field's response): 39 s on 16 vCPUs (AMD EPYC).", "phono3py and FourPhonon, phonon Boltzmann transport with three-phonon scattering and randomly sampled four-phonon processes, after a fit of force constants to given forces (8 atoms, 1,377 three-phonon q-points): 5.3 min on 16 vCPUs (AMD EPYC).", "Together these used 7.6 vCPU-hours."]}}